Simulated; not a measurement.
{"formula": "GeSi7O16", "space_group": "P3_121", "property": "thermal expansion", "method": {"name": "the quasi-harmonic approximation to first order (Grüneisen's relation), by finite displacements in r²SCAN", "program": "The DFT code for the forces and stresses, with our own scripts for the phonons and their sums", "known_error": "In our test of r²SCAN on 31 insulators without moments, mostly simple and all bonded in three dimensions, the mean coefficient near 300 K was typically 9% from the measured one, and nine in ten were within 20%, while the seven whose axes were compared, all uniaxial, were typically 1 × 10⁻⁶/K off along an axis and 4 at worst, which a crystal that expands more may exceed."}, "notes": ["The phonons are frozen waves at one special wavevector, in a supercell of 144 atoms, with the crystal pulled and pushed by up to 0.8%.", "The modes and the stiffness are kept as at 0 K, so above 300 K a real crystal's coefficient usually rises further than these do.", "The full quasi-harmonic approximation, which lets the crystal soften as it swells and here, as a simplification, takes each frequency as a straight line in the strain, tends to overshoot in insulators.", "In our test, a finer set of wavevectors typically moved the Grüneisen parameter of a group of modes by under 0.1, but by up to 0.4, and its mean frequency by up to 6%.", "The listed modes are at the volume of 0 K, and their Grüneisen parameters are for pressure from all sides. A single mode's is less sure than a group's, above all at a low frequency.", "Left out are defects, melting and other changes of phase, and any anharmonicity beyond the modes' shift with strain.", "A mean coefficient is over the directions, and at one temperature unless a range is named. The bulk moduli are Reuss's bound. Those at 0 and 300 K are the static lattice's at those temperatures' volumes, so they have only the softening that comes from swelling. The modes are grouped by frequency, and their Grüneisen parameters are weighted by heat capacity. Those, the thermal pressures and any compliances are at the volume of 0 K with zero-point motion, and the mean coefficient is the thermal pressure over three times the modulus there.", "The remaining notes are on the crystal's structure and ground state.", "The gap in r²SCAN is typically 20 to 30% too narrow, by our tests."], "caution": "Some of these results are doubtful; see the notes after them.", "values": {"mean_linear_expansion_at_300_K_1e-6_per_K": 7.0, "expansion_by_axis_at_300_K_1e-6_per_K": {"a": 8.9, "b": 8.9, "c": 3.2}, "thermal_pressure_by_axis_at_300_K_MPa_per_K": {"a": 0.91, "b": 0.91, "c": 0.63}, "compliances_at_0_K_per_TPa": {"S11 + S12": 11.0, "S13": -1.66, "S33": 9.88}, "mean_linear_expansion_by_temperature_1e-6_per_K": {"100 K": null, "200 K": 5.5, "300 K": 7.0, "400 K": 8.0, "500 K": 8.6, "700 K": 9.2, "1000 K": 9.6, "1300 K": 9.7}, "mean_linear_expansion_from_300_to_1000_K_1e-6_per_K": 8.8, "fully_quasi_harmonic_expansion_at_300_K_1e-6_per_K": 7.1, "mean_gruneisen_parameter_at_300_K": 0.43, "mean_frequency_by_third_of_the_modes_cm-1": {"lowest": 182, "middle": 466, "highest": 995}, "gruneisen_parameter_by_third_of_the_modes": {"lowest": 0.5, "middle": 0.4, "highest": 0.3}, "part_of_mean_expansion_by_third_of_the_modes_1e-6_per_K": {"lowest": 4.2, "middle": 2.2, "highest": 0.6}, "thermal_pressure_at_300_K_MPa_per_K": 0.83, "zero_point_swelling_percent_of_volume": 0.91, "volume_at_300_K_Å3_per_atom": 12.88, "density_at_300_K_g_per_cm3": 2.82, "static_bulk_modulus_GPa": 40, "bulk_modulus_at_0_K_GPa": 40, "bulk_modulus_at_300_K_GPa": 39, "heat_capacity_at_constant_pressure_at_300_K_J_per_K_mol_atoms": 15.1, "specific_heat_at_300_K_J_per_g_K": 0.691, "calculated_wavevectors": [{"at": "M", "modes_as_cm-1_and_gruneisen_parameter": [[52, 0.7], [54, 0.7], [65, 1.6], [70, 1.5], [73, 0.8], [78, 1.3], [80, 0.1], [83, 0.6], [85, 0.9], [85, 0.2], [89, 0.3], [90, 0.0], [96, 0.4], [100, 1.4], [100, 0.1], [102, 0.4], [104, 0.8], [107, 1.1], [116, 0.1], [120, 0.2], [130, 0.9], [130, -0.1], [132, 1.1], [134, -0.2], [140, 0.7], [144, 0.2], [151, 0.4], [158, 0.3], [158, 0.0], [161, 0.2], [163, 0.1], [167, 0.0], [167, 0.3], [172, 0.56], [177, 0.65], [182, 0.37], [183, 0.43], [187, 0.47], [187, 0.55], [189, 0.24], [204, 0.89], [206, 0.62], [209, 0.65], [211, 1.0], [218, 0.48], [218, 0.26], [220, 0.55], [224, 0.32], [225, 0.31], [226, 0.15], [235, 0.47], [236, 0.22], [240, 0.28], [241, 0.46], [245, 0.48], [255, 0.56], [257, 0.51], [260, 0.69], [267, 0.33], [270, 0.36], [271, 0.55], [278, 0.37], [280, 0.58], [287, 0.53], [288, 0.71], [289, 0.81], [292, 0.35], [292, 0.64], [300, 0.13], [304, 0.49], [310, 0.19], [312, 0.46], [314, 0.28], [317, -0.02], [320, 0.16], [330, 0.01], [337, 0.19], [340, 0.49], [344, 0.17], [347, 0.42], [364, 0.21], [365, 0.27], [369, 0.36], [371, 0.25], [372, 0.63], [377, 0.23], [387, 0.41], [390, 0.37], [393, 0.4], [396, 0.1], [396, 0.09], [399, 0.22], [399, 0.1], [402, 0.33], [404, 0.23], [405, 0.22], [406, 0.35], [409, 0.22], [409, 0.03], [414, 0.23], [418, 0.11], [422, 0.15], [423, 0.22], [424, 0.27], [425, 0.35], [428, 0.31], [428, 0.35], [431, 0.41], [433, 0.24], [437, 0.25], [440, 0.27], [442, 0.38], [443, 0.35], [449, 0.31], [450, 0.38], [451, 0.44], [460, 0.37], [468, 0.36], [476, 0.51], [477, 0.49], [490, 0.77], [492, 0.73], [503, 0.83], [516, 0.68], [527, 0.56], [532, 0.66], [536, 0.67], [540, 0.58], [555, 0.64], [567, 0.52], [574, 0.58], [581, 0.62], [601, 0.58], [607, 0.55], [626, 0.51], [630, 0.55], [637, 0.57], [654, 0.57], [665, 0.63], [668, 0.58], [676, 0.65], [681, 0.42], [684, 0.57], [714, 0.47], [716, 0.48], [723, 0.44], [727, 0.47], [733, 0.48], [738, 0.42], [751, 0.41], [772, 0.45], [772, 0.46], [781, 0.48], [786, 0.41], [788, 0.44], [791, 0.47], [794, 0.46], [796, 0.45], [797, 0.47], [799, 0.47], [802, 0.45], [805, 0.47], [809, 0.47], [811, 0.5], [811, 0.49], [814, 0.49], [815, 0.5], [823, 0.48], [998, 0.08], [1007, 0.14], [1007, 0.11], [1008, 0.14], [1010, 0.14], [1014, 0.13], [1020, 0.12], [1021, 0.13], [1023, 0.13], [1056, 0.16], [1058, 0.17], [1058, 0.17], [1059, 0.18], [1061, 0.17], [1063, 0.2], [1064, 0.22], [1067, 0.22], [1068, 0.21], [1073, 0.19], [1076, 0.16], [1076, 0.18], [1077, 0.15], [1081, 0.18], [1081, 0.17], [1096, -0.03], [1105, -0.02], [1111, 0.0], [1120, 0.01], [1124, 0.01], [1125, 0.05], [1141, 0.0], [1145, 0.02], [1147, 0.03], [1152, 0.01], [1155, 0.02], [1159, 0.0], [1162, 0.02], [1165, 0.02], [1173, 0.03], [1178, 0.04], [1180, 0.03], [1185, 0.04], [1186, 0.0], [1187, 0.03], [1193, 0.05], [1196, 0.06], [1197, 0.04], [1210, 0.07]]}]}, "structure": {"cell": {"a": 9.863, "c": 10.869}, "sites": [["Ge", "3a", 0.2342, 0, "1/3"], ["Si", "3a", 0.7353, 0, "1/3"], ["Si", "3b", 0.236, 0, "5/6"], ["Si", "3b", 0.7286, 0, "5/6"], ["Si", "6c", 0.2319, 0.5015, 0.3364], ["Si", "6c", 0.2345, 0.501, 0.8372], ["O", "6c", 0.0569, 0.8515, 0.28], ["O", "6c", 0.0657, 0.3689, 0.7857], ["O", "6c", 0.0721, 0.3667, 0.2747], ["O", "6c", 0.0735, 0.8663, 0.7739], ["O", "6c", 0.1336, 0.7057, 0.6092], ["O", "6c", 0.1417, 0.7081, 0.1136], ["O", "6c", 0.2057, 0.6379, 0.3937], ["O", "6c", 0.2106, 0.6373, 0.8961]], "relaxed_in": "r²SCAN", "starting_structure": "an ordered model of a disordered alloy, made by putting other elements into a structure from the Materials Project or the Crystallography Open Database and relaxing it with the learned potential PET-OMat"}, "ground_state": {"method": "r²SCAN", "program": "dft", "energy_above_hull_meV_per_atom": 13, "magnetic_order": "none"}, "notes_on_the_results": {"notes": ["The wavevectors were chosen by the learned potentials PET-OMAD and PET-MAD, which give 5.6 and 5.7 × 10⁻⁶/K for the mean coefficient at 300 K, on structures that the potentials relaxed and DFT didn't. To judge by them, this set may miss the mean coefficient by 0.8 × 10⁻⁶/K, and an axis by 1.0.", "At 100 K these wavevectors give a mean coefficient of 3.0 × 10⁻⁶/K, which may be far off and isn't counted as a result, since they stand poorly for the lowest modes.", "Modes with a negative Grüneisen parameter cancel under 1% of what the rest adds to the mean coefficient.", "In DFT the crystal has no imaginary mode at the wavevectors that were calculated for these numbers, near the volume that zero-point motion gives it. It is stable throughout the zone in the learned potentials PET-OMAD, PET-MAD and PET-OMat, on structures that the potentials relaxed and DFT didn't.", "A separate calculation of its harmonic spectrum, by frozen waves, found no imaginary mode at its own wavevectors."]}, "run_times": {"this_property": ["The learned potential PET-OMAD, relaxation, and quasi-harmonic phonons in supercells (72-atom unit cell): 18 min on 16 vCPUs (AMD EPYC).", "The learned potential PET-MAD, relaxation, and quasi-harmonic phonons in supercells (72-atom unit cell): 35 min on 16 vCPUs (AMD EPYC).", "The learned potential PET-OMat, relaxation, and quasi-harmonic phonons in supercells (72-atom unit cell): 21 min on 16 vCPUs (AMD EPYC).", "r²SCAN single point, 41 runs (72 atoms, 36 k-points): from 28 s to 4.9 min (both of those: 525 eV cutoff) on 4 vCPUs, summing to 44 min.", "r²SCAN single point, 477 runs: from 10 s (72 atoms, 36 k-points, 525 eV cutoff) to 2.9 min (144 atoms, 9 k-points, 550 eV cutoff) on 16 vCPUs, summing to 6.4 h.", "Together these used 125 vCPU-hours."]}}